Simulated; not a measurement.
{"formula": "Tl3MnSb2S6", "space_group": "P-1", "property": "band gap", "method": {"name": "HSE06, without phonons or spin–orbit coupling, but for the values that name the coupling", "program": "dft", "known_error": "In our tests on 44 magnetic insulators of 3d metals, HSE06 missed the measured gap, mostly an edge of absorption, by 0.7 eV on average, and was usually too wide."}, "notes": ["Whether the gap is direct is judged in the zone of the magnetic cell, which is twice as large as the crystal's primitive cell and folds its bands.", "HSE06 can hold up moments and open a false gap in a compound that is really a metal, as many with one d electron or a mixed valence are.", "That is with the moments along c, and is only an estimate, since a magnet's band edges may be other states in the two methods.", "The remaining notes are on the crystal's structure and ground state.", "r²SCAN can choose the wrong magnetic order, or give one to a crystal that really has none."], "caution": "The crystal's structure or ground state is in some doubt; see the notes after the results.", "values": {"band_gap_eV": 0.53, "gap_type": "indirect", "least_direct_gap_eV": 0.74, "band_gap_with_spin_orbit_eV": 0.52}, "structure": {"cell": {"a": 6.644, "b": 6.917, "c": 7.76, "alpha": 101.69, "beta": 96.66, "gamma": 117.42}, "sites": [["Tl", "1a", 0, 0, 0], ["Tl", "2i", 0.3006, 0.6535, 0.0104], ["Mn", "1h", 0.5, 0.5, 0.5], ["Sb", "2i", 0.1721, 0.8383, 0.5206], ["S", "2i", 0.1294, 0.4003, 0.3287], ["S", "2i", 0.2797, 0.2311, 0.7198], ["S", "2i", 0.492, 0.1766, 0.298]], "relaxed_in": "r²SCAN", "starting_structure": "a calculated one from the Alexandria database"}, "ground_state": {"method": "r²SCAN", "program": "dft", "energy_above_hull_meV_per_atom": 46, "band_gap_eV": 0.26, "band_gap_with_spin_orbit_eV": 0.25, "magnetic_order": "antiferromagnetic"}, "notes_on_the_results": {"notes": ["The gap with spin–orbit coupling is HSE06's, less the 0.01 eV that the coupling takes from the gap in r²SCAN on this structure.", "The coupling changes the ground state's gap by at most a third, and on average narrows its direct gaps by under a third of the least one, so the bands are taken not to be inverted by it.", "The remaining notes are on the crystal's structure and ground state.", "The crystal's relaxation began in space group C2/m with 12 atoms in the primitive cell, and didn't keep that symmetry.", "Calculated moments can open a gap as narrow as this crystal's in one that is really a metal, as r²SCAN's do in TaSe₂, though a real gap may also be wider."]}, "run_times": {"this_property": ["HSE06 single point with band energies, 5 runs (24 atoms, 18 k-points, spin-polarised): from 83 s (bands at 11 k-points) to 2.5 min (bands at 15 k-points) on 32 vCPUs (Intel Xeon), summing to 9.8 min.", "PBEsol+U single point, 2 runs (24 atoms, 4 k-points, spin-polarised): 18 to 23 s each on 4 vCPUs (Intel Xeon).", "PBEsol+U search for the lowest filling of the orbitals (24 atoms, 4 k-points, spin-polarised, light settings): 29 s on 4 vCPUs (Intel Xeon).", "Together these used 5.3 vCPU-hours."]}}